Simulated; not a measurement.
{"property": "core-level binding energies and their shifts (XPS)", "surface": "bare Mo(110)", "species": "What this step leaves on the surface.", "step": "Further dissociation, on bare Mo(110): first W(CO)₆ dissociates at its bond to CO; and in this step the fragment gives CO to the face", "equation": "W(CO)₅* → W(CO)₄* + CO*", "notation": "A star marks what is bound to the surface. CO is carbonyl.", "molecules": ["W(CO)₆, hexacarbonyltungsten"], "structure_from": "r²SCAN+rVV10 in our DFT code relaxed it, after a search with a learned potential. Nothing here shows that the step occurs, and the product may have lower forms.", "series": ["Core levels after a step on several surfaces: first W(CO)₆ dissociates at its bond to CO; and in this step the fragment gives CO to the face, changing the surface", "Core levels after a step on bare Mo(110): first WL₆ dissociates at its bond to L; and in this step the fragment gives L to the face, changing the ligand L", "Core levels after a step on bare Mo(110): W(CO)₆ loses one CO after another, the first as it arrives from the gas, changing the number of ligands already lost"], "slab": "The slab was cut from the bulk crystal, with 4 atomic layers. The lowest 2 are held at the bulk's places. Here its cell has 64 Mo, W, 6 C and 6 O in all, on 1.12 nm², which makes 0.89 of the added species per nm².", "definition": "A binding energy is the energy that takes one electron out of that atom's core shell, with the other electrons relaxed and the nuclei held, as in the main line of an X-ray photoelectron spectrum (XPS). It counts from the Fermi level. For a shift from a gas, the clean face's work function is added. A shift is this line less the other, so that a positive one is a higher binding energy. Its initial-state part is the change in the depth of the shell's Kohn–Sham level without a hole, and its final-state part is the rest, which is negative where the hole is better screened. Satellites, multiplets and vibrations are left out.", "method": "Plane-wave PAW DFT in VASP 6.6.1, in r²SCAN, RPBE and PBEsol, all on that one structure, with a cutoff of 450 eV, real-space projectors, Gaussian smearing of 0.15 eV, a Γ-centred 3×3 mesh, and the Coulomb kernel cut off across the vacuum. The PAW files are Mo_sv, W_sv_GW, C and O. Each energy is the difference of two self-consistent total energies, with and without the hole (ΔSCF). The hole is spherical and has no spin, and the rest of the core is frozen. The runs have no spin. The electron goes to the Fermi level. Our own classical correction, for a charge and its mirror image with the calculated dipole, takes out the repulsion of the hole's periodic images. Charges are Bader's, from critic2, and count the hole's own. They're only a rough guide to a shift, since a hole makes its atom's basin swell, and the border between two atoms of one element moves easily. So a species' gain of Bader electrons overstates what the hole draws from the slab, most of all where its atom is bonded to the surface. A bond here is a distance within about 0.4 Å of the sum of two covalent radii.", "scale": "The calculation gives only differences, so each functional is made to match one measured line of each element, which no shift depends on: W 4f7/2 at 31.4 eV from the Fermi level in tungsten (as given by the X-Ray Data Booklet); O 1s at 539.9 eV in H2O gas (as given by Ozaki et al., 2016); C 1s at 290.84 eV in CH4 gas (as given by Wang and Chong, 2025); Mo 3d5/2 at 227.9 eV from the Fermi level in molybdenum (as given by the X-Ray Data Booklet).", "known_errors": "Our lab check was on faces of metals, clean and with atoms or small molecules. r²SCAN missed 19 measured shifts of the substrate's own top atoms by 0.07 eV on average, or 20% of their mean size (RPBE by 0.06 eV and PBEsol by 0.06 eV), and by 0.1 at most, and had the right sign in 15 of the 15 of 0.2 eV or more. It missed 34 binding energies by 0.20 eV on average, or 0.05% (RPBE by 0.26 eV and PBEsol by 0.27 eV), and by 0.7 at most. In a change of those from one species or surface to another it missed by 0.29 eV, or 23% of the changes' mean size. That met our own marks. It had no case like this one, with such a species on this sort of substrate, so these values' errors may be larger. A transition metal's own line in a compound is less sure: r²SCAN missed 6 measured shifts of Ti, Cr, Fe and Co between gases by 0.45 eV on average, or 18% (HSE06 by 0.30 eV). The scale of W is set in a metallic crystal, and carries over to other materials less well. On such scales r²SCAN's binding energies of gases were off from measurements by -0.1 to +0.1 eV for Sn, -1.2 to -0.3 eV for Ti, -1.1 to -0.3 eV for Cr, +0.3 to +0.4 eV for Fe and +0.2 to +0.9 eV for Co (at most 0.3%), and no other element was tested. A distance between such a line and another element's has that error too, and shifts between like compounds should be surer. On the molecules by which we chose the PAW files, r²SCAN's shifts differed on average from those of all-electron PySCF, whose whole core relaxes, by 0.07 eV for W (1%; 4 molecules; 0.03 eV in the final-state part alone), 0.03 eV for O (2%; 8 molecules; 0.05 eV in the final-state part alone), 0.05 eV for C (1%; 10 molecules; 0.03 eV in the final-state part alone) and 0.17 eV for Mo (3%; 4 molecules; 0.04 eV in the final-state part alone). In tests on Al, Cu or Ru, a line moved by 0.02 eV on average and 0.07 at most with the holes twice as far apart, at the same coverage (6 holes, in PBEsol); by 0.01 eV on average and 0.02 at most with a finer k-mesh (6 holes, in PBEsol); by 0.04 eV on average and 0.14 at most with a cutoff of 600 eV and exact projectors (6 holes, in r²SCAN). At the top of a tall species the holes' distance moved one by 0.11 eV. No thicker slab of a metal was tested. No shift of a surface species from a free molecule was checked against measurements, and such a one also has the error of the face's vacuum level. The lines are for this coverage, and include the field of the species in the other cells. In three PBEsol tests outside metals, a quarter of the coverage moved a line by 0.14 to 0.37 eV, or 14 to 27% of the species' change to the vacuum level. A line also depends on its structure: bonds 0.02 Å shorter moved one molecule's Hf 4f by 0.22 eV.", "not_calculated": "The lines of 3 further sorts of atom in or beside the species.", "substrate": {"about": "Its own lines are of a hole in a supercell of 64 atoms of the bulk crystal, at the slab's calculated lattice. The scales' crystals have lattices of their own, so even a pure metal's line can differ a little from the one that sets its scale.", "binding_energy_eV": {"Mo 3d5/2": {"r²SCAN": 227.9, "RPBE": 227.9, "PBEsol": 227.9}}, "clean_face's_work_function_eV": {"r²SCAN": 4.63, "RPBE": 4.45, "PBEsol": 4.74}, "work_function_with_the_species_in_r²SCAN_eV": 5.03}, "lines": [{"line": "W 4f7/2", "atom": "W1", "which_is": "W in C4O4W, bonded to 4 C and O, and to 2 Mo of the surface", "atoms_like_it_with_itself": 1, "bond_lengths_ang": {"C": [2.04, 2.05, 2.08, 2.34], "O": [2.05], "surface Mo": [2.63, 2.77]}, "height_over_the_clean_face's_outermost_heavy_atom_ang": 2.1, "binding_energy_eV": {"r²SCAN": 31.67, "RPBE": 31.62, "PBEsol": 31.6}, "in_r²SCAN": {"bader_charge_without_and_with_the_hole_e": [1.4, 0.98], "species'_gain_of_bader_electrons_with_the_hole": 1.07, "correction_for_the_hole's_images_already_included_eV": 0.0}}, {"line": "O 1s", "atom": "O2", "which_is": "O in C4O4W, bonded to C, and to 2 Mo of the surface", "atoms_like_it_with_itself": 1, "bond_lengths_ang": {"C": [1.35], "surface Mo": [2.11, 2.32]}, "height_over_the_clean_face's_outermost_heavy_atom_ang": 1.8, "binding_energy_eV": {"r²SCAN": 531.23, "RPBE": 531.27, "PBEsol": 531.45}, "in_r²SCAN": {"bader_charge_without_and_with_the_hole_e": [-1.13, -0.75], "species'_gain_of_bader_electrons_with_the_hole": 0.83, "correction_for_the_hole's_images_already_included_eV": 0.0}}, {"line": "C 1s", "atom": "C3", "which_is": "C in CO, bonded to O, and to 3 Mo of the surface", "atoms_like_it_with_itself": 2, "bond_lengths_ang": {"O": [1.26], "surface Mo": [1.95, 2.23, 2.34]}, "height_over_the_clean_face's_outermost_heavy_atom_ang": 1.4, "binding_energy_eV": {"r²SCAN": 284.71, "RPBE": 284.72, "PBEsol": 284.94}, "in_r²SCAN": {"bader_charge_without_and_with_the_hole_e": [0.12, -0.48], "species'_gain_of_bader_electrons_with_the_hole": 1.11, "range_of_the_like_atoms'_initial-state_shifts_from_this_one_eV": [0.0, 0.06], "correction_for_the_hole's_images_already_included_eV": 0.0}}, {"line": "O 1s", "atom": "O4", "which_is": "O in C4O4W, bonded to C, and to 3 Mo of the surface", "atoms_like_it_with_itself": 1, "bond_lengths_ang": {"C": [1.34], "surface Mo": [2.17, 2.38, 2.55]}, "height_over_the_clean_face's_outermost_heavy_atom_ang": 1.8, "binding_energy_eV": {"r²SCAN": 531.84, "RPBE": 531.83, "PBEsol": 532.01}, "in_r²SCAN": {"bader_charge_without_and_with_the_hole_e": [-1.16, -0.77], "species'_gain_of_bader_electrons_with_the_hole": 0.83, "correction_for_the_hole's_images_already_included_eV": 0.0}}, {"line": "C 1s", "atom": "C5", "which_is": "C in C4O4W, bonded to O and W, and to 3 Mo of the surface", "atoms_like_it_with_itself": 3, "bond_lengths_ang": {"O": [1.31], "W": [2.34], "surface Mo": [2.09, 2.2, 2.33]}, "height_over_the_clean_face's_outermost_heavy_atom_ang": 1.5, "binding_energy_eV": {"r²SCAN": 284.57, "RPBE": 284.61, "PBEsol": 284.83}, "in_r²SCAN": {"bader_charge_without_and_with_the_hole_e": [-0.09, -0.65], "species'_gain_of_bader_electrons_with_the_hole": 1.1, "range_of_the_like_atoms'_initial-state_shifts_from_this_one_eV": [-0.29, 0.06], "correction_for_the_hole's_images_already_included_eV": 0.0}}, {"line": "O 1s", "atom": "O6", "which_is": "O in C4O4W, bonded to C and W", "atoms_like_it_with_itself": 1, "bond_lengths_ang": {"C": [1.31], "W": [2.05]}, "height_over_the_clean_face's_outermost_heavy_atom_ang": 2.8, "binding_energy_eV": {"r²SCAN": 531.05, "RPBE": 531.08, "PBEsol": 531.22}, "in_r²SCAN": {"bader_charge_without_and_with_the_hole_e": [-1.13, -0.74], "species'_gain_of_bader_electrons_with_the_hole": 0.98, "correction_for_the_hole's_images_already_included_eV": 0.0}}, {"line": "O 1s", "atom": "O7", "which_is": "O in C4O4W, bonded to C", "atoms_like_it_with_itself": 1, "bond_lengths_ang": {"C": [1.14]}, "height_over_the_clean_face's_outermost_heavy_atom_ang": 4.9, "doubt": "The hole draws much of an electron from the slab, although it lies over 4 Å above the surface. That state may be weak in a spectrum, whose main line would then lie higher.", "binding_energy_eV": {"r²SCAN": 532.21, "RPBE": 532.17, "PBEsol": 532.26}, "in_r²SCAN": {"bader_charge_without_and_with_the_hole_e": [-1.11, -0.73], "species'_gain_of_bader_electrons_with_the_hole": 0.94, "correction_for_the_hole's_images_already_included_eV": -0.01}}, {"line": "C 1s", "atom": "C8", "which_is": "C in C4O4W, bonded to O and W", "atoms_like_it_with_itself": 1, "bond_lengths_ang": {"O": [1.14], "W": [2.05]}, "height_over_the_clean_face's_outermost_heavy_atom_ang": 3.9, "binding_energy_eV": {"r²SCAN": 285.57, "RPBE": 285.4, "PBEsol": 285.62}, "in_r²SCAN": {"bader_charge_without_and_with_the_hole_e": [0.86, 0.18], "species'_gain_of_bader_electrons_with_the_hole": 0.98, "correction_for_the_hole's_images_already_included_eV": 0.0}}, {"line": "Mo 3d5/2", "atom": "Mo9", "which_is": "surface Mo bonded to 10 Mo, and to 2 C and W of the species", "atoms_like_it_with_itself": 1, "bond_lengths_ang": {"Mo": "2.57 to 3.27", "species C": [2.14, 2.31], "species W": [2.63]}, "height_over_the_clean_face's_outermost_heavy_atom_ang": 0.0, "binding_energy_eV": {"r²SCAN": 227.69, "RPBE": 227.69, "PBEsol": 227.68}, "shifts": [{"from": "the substrate's own line", "eV": {"r²SCAN": -0.21, "RPBE": -0.21, "PBEsol": -0.22}, "initial-state_part_in_r²SCAN_eV": -0.24, "final-state_part_in_r²SCAN_eV": 0.03}], "in_r²SCAN": {"bader_charge_without_and_with_the_hole_e": [0.38, -0.11], "correction_for_the_hole's_images_already_included_eV": 0.0}}, {"line": "Mo 3d5/2", "atom": "Mo10", "which_is": "surface Mo bonded to 10 Mo, and to 2 C and O of the species", "atoms_like_it_with_itself": 1, "bond_lengths_ang": {"Mo": "2.65 to 3.30", "species C": [1.93, 2.18], "species O": [2.38]}, "height_over_the_clean_face's_outermost_heavy_atom_ang": 0.3, "binding_energy_eV": {"r²SCAN": 228.18, "RPBE": 228.14, "PBEsol": 228.12}, "shifts": [{"from": "the substrate's own line", "eV": {"r²SCAN": 0.28, "RPBE": 0.24, "PBEsol": 0.23}, "initial-state_part_in_r²SCAN_eV": 0.3, "final-state_part_in_r²SCAN_eV": -0.02}], "in_r²SCAN": {"bader_charge_without_and_with_the_hole_e": [0.69, 0.22], "correction_for_the_hole's_images_already_included_eV": 0.0}}, {"line": "Mo 3d5/2", "atom": "Mo11", "which_is": "surface Mo bonded to 10 Mo, and to 2 C of the species", "atoms_like_it_with_itself": 2, "bond_lengths_ang": {"Mo": "2.63 to 3.27", "species C": [2.13, 2.2]}, "height_over_the_clean_face's_outermost_heavy_atom_ang": 0.0, "binding_energy_eV": {"r²SCAN": 227.61, "RPBE": 227.61, "PBEsol": 227.59}, "shifts": [{"from": "the substrate's own line", "eV": {"r²SCAN": -0.29, "RPBE": -0.29, "PBEsol": -0.31}, "initial-state_part_in_r²SCAN_eV": -0.29, "final-state_part_in_r²SCAN_eV": 0.0}], "in_r²SCAN": {"bader_charge_without_and_with_the_hole_e": [0.39, -0.1], "range_of_the_like_atoms'_initial-state_shifts_from_this_one_eV": [0.0, 0.3], "correction_for_the_hole's_images_already_included_eV": 0.0}}, {"line": "Mo 3d5/2", "atom": "Mo12", "which_is": "surface Mo bonded to 10 Mo, and to C and O of the species", "atoms_like_it_with_itself": 6, "bond_lengths_ang": {"Mo": "2.57 to 3.24", "species C": [2.34], "species O": [2.4]}, "height_over_the_clean_face's_outermost_heavy_atom_ang": 0.1, "binding_energy_eV": {"r²SCAN": 227.81, "RPBE": 227.79, "PBEsol": 227.79}, "shifts": [{"from": "the substrate's own line", "eV": {"r²SCAN": -0.09, "RPBE": -0.11, "PBEsol": -0.1}, "initial-state_part_in_r²SCAN_eV": 0.04, "final-state_part_in_r²SCAN_eV": -0.13}], "in_r²SCAN": {"bader_charge_without_and_with_the_hole_e": [0.22, -0.22], "range_of_the_like_atoms'_initial-state_shifts_from_this_one_eV": [-0.19, 0.29], "correction_for_the_hole's_images_already_included_eV": 0.0}}], "agreement_of_the_functionals": {"shifts_whose_sign_they_agree_on": 3, "shifts_whose_sign_they_disagree_on": 0, "other_shifts_within_0.1_eV_of_zero_in_one_or_more": 1, "their_mean_span": "0.03 eV, or 13% of the shifts' mean size"}, "clean_face's_top_atoms'_binding_energies_in_r²SCAN_eV": ["Mo bonded to 10 Mo, 0.0 Å deep: 227.71", "Mo bonded to 14 Mo, 2.1 Å deep: 228.03"], "structure": {"about": "In Å, with z along the outward normal. The atoms with lines are numbered, and the rest of the species and the slab's nearest atoms follow.", "cell_ang": [[10.891, 0.0, 0.0], [-3.63, 10.268, 0.0], [0.0, 0.0, 22.0]], "atoms": ["W1 0.00 0.00 0.00", "O2 0.92 -3.12 -0.37", "C3 3.95 3.02 -0.74", "O4 -3.28 0.34 -0.36", "C5 2.18 0.57 -0.62", "O6 1.86 0.56 0.65", "O7 -1.57 0.33 2.76", "C8 -0.95 0.23 1.80", "Mo9 -1.08 -1.11 -2.12", "Mo10 -1.89 1.65 -1.80", "Mo11 1.74 -0.92 -2.17", "Mo12 2.46 4.24 -2.06", "C 0.55 -1.85 -0.66", "O 3.97 4.16 -0.20", "C -2.02 -0.09 -0.49", "C -1.60 3.19 -0.66", "O -1.53 4.37 -0.23", "Mo 3.44 1.58 -1.96", "Mo -0.22 -3.53 -2.09", "Mo -3.77 -0.96 -2.03", "Mo 5.33 4.13 -2.09", "Mo -0.12 4.15 -2.06", "Mo -3.01 4.22 -2.11", "Mo 2.51 -3.53 -2.01", "Mo 0.74 1.61 -2.13", "Mo -4.69 1.57 -2.09", "Mo 2.56 0.31 -4.35", "Mo -2.03 -2.31 -4.29", "Mo 3.44 5.43 -4.24", "Mo 1.59 6.79 -2.14", "Mo 4.43 -1.02 -2.08", "Mo 1.67 2.88 -4.27", "Mo -0.20 0.30 -4.25", "Mo 0.72 -2.31 -4.30", "Mo -1.08 2.87 -4.25", "Mo -2.90 0.26 -4.25", "Mo 3.46 -2.27 -4.25", "Mo 0.72 5.44 -4.26", "Mo -2.92 -3.55 -2.19", "Mo 4.39 2.89 -4.28", "Mo -3.79 2.83 -4.23"]}, "run_times": ["the ground state of a slab in VASP, in PBEsol and then RPBE and then r²SCAN (77 atoms): 4,603 s on 16 vCPUs (AMD EPYC).", "a core hole of a slab in VASP, in PBEsol and then RPBE and then r²SCAN, 12 runs (77 atoms): 2,091 to 5,735 s each on 16 vCPUs (AMD EPYC, Intel Xeon)."]}